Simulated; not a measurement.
{"formula": "Na2TiSi4O11", "space_group": "I4/m", "property": "electric field gradients and quadrupole couplings", "method": {"name": "r²SCAN", "program": "dft", "known_error": "In our tests on 74 crystals, 83 quadrupole couplings of various elements lay typically 10% from the measured ones, and within 25% four times in five, though small ones can be far off."}, "notes": ["The gradients are for atoms at rest. Vzz is the tensor's principal value of largest size. A coupling is the size of eQVzz/h, for the isotope's tabulated quadrupole moment Q (Stone, IAEA, INDC(NDS)-0833, 2021). A site's number counts its element's sites in the structure's order.", "The remaining notes are on the crystal's structure and ground state.", "In a wide-gap oxide of Ti, V, Nb, Ta, Mo or W, the gap in r²SCAN is typically 0 to 15% below the measured edge of absorption, by our tests."], "structure": {"cell": {"a": 10.745, "c": 7.806}, "sites": [["Na", "8h", 0.1286, 0.1835, 0], ["Ti", "4e", 0, 0, 0.2564], ["Si", "16i", 0.012, 0.6914, 0.3078], ["O", "2a", 0, 0, 0], ["O", "2b", 0, 0, 0.5], ["O", "8h", 0.1968, 0.5444, 0], ["O", "16i", 0.0511, 0.8225, 0.2315], ["O", "16i", 0.0973, 0.3683, 0.1876]], "relaxed_in": "r²SCAN", "starting_structure": "a measured one from the Crystallography Open Database"}, "values": {"sites": {"Na": {"Vzz_1e21_V_per_m2": 1.2, "asymmetry": 0.28, "Vzz_axis": "at right angles to c", "isotope": "23Na", "quadrupole_coupling_size_MHz": 3.01, "highest_NQR_line_MHz": 1.52}, "Ti": {"Vzz_1e21_V_per_m2": -4.78, "asymmetry": 0.0, "isotope": "49Ti", "quadrupole_coupling_size_MHz": 28.6, "highest_NQR_line_MHz": 6.12}, "Si": {"Vzz_1e21_V_per_m2": -2.82, "asymmetry": 0.31}, "O1": {"Vzz_1e21_V_per_m2": 3.76, "asymmetry": 0.0, "isotope": "17O", "quadrupole_coupling_size_MHz": 2.33, "highest_NQR_line_MHz": 0.698}, "O2": {"Vzz_1e21_V_per_m2": 0.71, "asymmetry": 0.0, "isotope": "17O", "quadrupole_coupling_size_MHz": 0.44, "highest_NQR_line_MHz": 0.132}, "O3": {"Vzz_1e21_V_per_m2": 7.89, "asymmetry": 0.46, "isotope": "17O", "quadrupole_coupling_size_MHz": 4.88, "highest_NQR_line_MHz": 1.41}, "O4": {"Vzz_1e21_V_per_m2": 5.37, "asymmetry": 0.24, "isotope": "17O", "quadrupole_coupling_size_MHz": 3.32, "highest_NQR_line_MHz": 0.985}, "O5": {"Vzz_1e21_V_per_m2": 8.34, "asymmetry": 0.37, "isotope": "17O", "quadrupole_coupling_size_MHz": 5.16, "highest_NQR_line_MHz": 1.51}}}, "ground_state": {"method": "r²SCAN", "program": "dft", "energy_above_hull_meV_per_atom": 11, "magnetic_order": "none"}, "run_times": {"this_property": ["r²SCAN single point with electric field gradients (36 atoms, 96 k-points): 13 s on 16 vCPUs (AMD EPYC)."]}}